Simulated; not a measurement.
{"formula": "Sc2CrVO6", "space_group": "R3", "property": "band gap and magnetic moments under pressure", "method": {"name": "r²SCAN+U (U = 1 eV on Cr and 1 eV on V), from cells of slightly less and more volume with the shape and atoms relaxed, at 0 K", "program": "dft", "known_error": "In our tests of r²SCAN on nine mostly stiff crystals without moments, the gap's dE/d ln V was on average 1.0 eV from the measured one and its dE/dP 7 meV per GPa, though a soft crystal's error per GPa can be many times that, and those tests say nothing of a magnet's slopes."}, "notes": ["The remaining notes are on the crystal's structure and ground state.", "In our tests on oxides, the gap in r²SCAN with a U missed measured ones by 0.5 eV on average, and was about as often too wide as too narrow.", "r²SCAN+U can choose the wrong magnetic order, or give one to a crystal that really has none."], "caution": "Some of these results are doubtful; see the notes after them.", "structure": {"cell": {"a": 5.179, "c": 13.837}, "sites": [["Sc", "3a", 0, 0, 0], ["Sc", "3a", 0, 0, 0.4996], ["Cr", "3a", 0, 0, 0.7069], ["V", "3a", 0, 0, 0.2096], ["O", "9b", 0.0454, 0.6912, 0.7779], ["O", "9b", 0.0473, 0.3572, 0.2791]], "relaxed_in": "r²SCAN+U (U = 1 eV on Cr and 1 eV on V)", "starting_structure": "a calculated one from the Alexandria database"}, "values": {"gap_slope_with_pressure_meV_per_GPa": -4.1, "gap_slope_with_log_volume_eV": 0.83, "least_direct_gap_slope_with_log_volume_eV": 0.83, "log_moment_slope_with_log_volume": 0.23, "hydrostatic_bulk_modulus_GPa": 201}, "ground_state": {"method": "r²SCAN+U", "program": "dft", "energy_above_hull_meV_per_atom": 36, "band_gap_eV": 1.64, "magnetic_order": "antiferromagnetic"}, "notes_on_the_results": {"notes": ["With 2% less and more volume (steps of 0.02 in ln V), and the shape and atoms relaxed, in the same magnetic order, the pressure changes by +4.18 and −3.87 GPa, which is a bulk modulus of 201 GPa. Each 1% of volume changes a by 0.27% and c by 0.46%.", "The r²SCAN+U gap changes by −17 meV when squeezed and by +16 meV when stretched, so dE/d ln V is 0.83 eV and dE/dP is −4.1 meV per GPa.", "The gap stays direct, so the least direct gap has nearly the same slope.", "The integral of the spin density's size, which is 0.51 μB per atom, changes by −0.46% when squeezed and by +0.47% when stretched, so d ln m/d ln V is 0.23.", "A slope of under 1 eV in the volume is within the method's error, so even its sign is unsure."]}, "run_times": {"this_property": ["r²SCAN+U relaxation in a fixed cell, 5 runs (20 atoms, 196 k-points, spin-polarised): from 29 s (2 steps) to 67 s (5 steps) on 16 vCPUs (AMD EPYC), summing to 3.4 min.", "r²SCAN+U single point with band energies, 3 runs (20 atoms, 196 k-points, spin-polarised): from 17 s to 25 s (both of those: bands at 36 k-points) on 16 vCPUs (AMD EPYC), summing to 62 s.", "Together these used 70 vCPU-minutes."]}}